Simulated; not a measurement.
{"formula": "PrPd2O4", "space_group": "I4_1/a", "property": "electron–phonon coupling and superconductivity", "method": {"name": "An attempt at harmonic phonons and their coupling to the electrons by linear response in r²SCAN, without spin–orbit coupling, and then at the isotropic Eliashberg equations, with an assumed μ* of 0.13, the conventional value (arXiv:cond-mat/9604124), which we take at the phonons' root mean square energy", "program": "our DFT code", "known_error": "In our tests on 39 superconductors it gave 0.3 to 5.5 times the measured transition temperature, and typically 1.3 times, on 20 its λ was typically 1.5 times the value inferred from experiment, and a few metals that hardly superconduct, or don't, got transitions of up to 12 K, but no crystal in those tests has 4f moments."}, "notes": ["Our DFT code relaxed the crystal again in r²SCAN, where its volume is the same. Linear response gave its harmonic phonons and their coupling to the electrons, on a mesh that stands for a supercell 12 Å wide. The electrons' smearing of 0.4 eV, with which the phonons were calculated, can hide a weak charge-density wave. For the sums over the Fermi surface, the phonons and their coupling were interpolated onto a much denser mesh.", "The remaining notes are on the crystal's structure and ground state.", "Pr is calculated as trivalent, with its 4f electrons held in the core, so their moment and levels are left out. Its PAW file is pslibrary's, regenerated with an added f projector that was set by agreement with VASP.", "Without a U, r²SCAN can turn an insulating oxide or halide with moments into a metal.", "r²SCAN can give a metal moments that are too large, or that the real one lacks, and can choose the wrong order."], "caution": "Some of these results are doubtful; see the notes after them.", "values": {"electron_phonon_coupling_lambda": null, "superconducting_temperature_without_4f_moments_K": null}, "structure": {"origin_choice": 2, "cell": {"a": 5.904, "c": 10.231}, "sites": [["Pr", "4a", 0, 0.25, 0.125], ["Pd", "8d", 0, 0, 0.5], ["O", "16f", 0.1487, 0.0466, 0.3248]], "relaxed_in": "r²SCAN", "starting_structure": "a calculated one from the Materials Project"}, "ground_state": {"method": "r²SCAN", "program": "our DFT code", "energy_above_hull_meV_per_atom": 0, "magnetic_order_without_4f_moments": "ferromagnetic", "kind_of_order_is_decided_in_this_method": false}, "notes_on_the_results": {"notes": ["No value is given. The ground state has moments, which a run in PBEsol didn't keep, and this calculation is of the crystal without them.", "Its Fermi surface has features that are too fine for the mesh. There were 2 runs, in which the phonons' mesh, the k-points and the Fermi surface's mesh stood for supercells of the following widths. At 12, 35 and 83 Å, the Fermi surface wasn't well resolved, and λ was 0.46. At 12, 35 and 118 Å, the same happened. No larger mesh was tried, by our limits on a calculation's memory and time. The run's numbers follow all the same. They may be far off.", "Coupling: λ = 0.46, with 1.03 states per eV per atom at r²SCAN's Fermi level. The density of states is averaged over much less than 0.1 eV, and a mean over that range differs from it. The phonons that couple have a logarithmic mean of 24.8 meV and a root mean square of 36.5 meV, so λ⟨ω²⟩ = 618 meV². That product goes inversely as the mass of the atoms that move, so it weighs light atoms most, and compares the strength of scattering only between crystals of like masses. The highest phonon is 73.4 meV.", "Phonons under 19.6 meV give half of λ. By wavevector, the 40% of the zone that couples most strongly gives half. The three lowest of the 42 branches give 12%. By the atoms that move, Pr gives 0.10, Pd gives 0.17 and O gives 0.20.", "Transition: the isotropic Eliashberg equations give 1.1 K with an assumed repulsion of μ* = 0.13 at the phonons' root mean square energy, 2.1 K with 0.10 and 0.50 K with 0.16. McMillan's formula gives 1.4 K, and Allen and Dynes's 1.4 K.", "The anisotropic equations, which let the gap vary over the Fermi surface as it can in a clean crystal, and follow the density of states away from the Fermi level, give 2.7 K. At a quarter of that temperature, the middle 90% of the states at the Fermi level have gaps of 0.32 to 0.48 meV, a spread of 40% of their mean.", "The coupling makes the electrons 1 + λ = 1.46 times as heavy, and with that their heat capacity over the temperature is γ = 24.85 mJ/(mol K²) per formula unit. The bands alone give a plasma energy of E = 2.2 eV and a Fermi speed of v = 0.15 × 10⁶ m/s, in the mean over directions. Without defects, the London penetration depth is then ħc√(1 + λ)/E = 109 nm. Mitrović's fit gives a superconducting gap of Δ = 0.168 meV for the isotropic transition, and so a coherence length of ħv/(πΔ(1 + λ)) = 128 nm.", "With an eighth of the points on the mesh for the Fermi surface, λ comes out within 1%, and the transition within 0.1 K. The density of states on the mesh for the Fermi surface is 23% above the converged one, so λ is probably about as much too high. The figure that is given for the states at the Fermi level is the converged one, and not the mesh's. These numbers are from the run at 12, 35 and 118 Å.", "The Fermi level lies on a narrow peak, where the density of states is 85% above its mean over about 0.2 eV either way. The smeared phonons don't feel that peak, and scattering would wash it out, so λ may be too high. Spin fluctuations are left out, and if they are strong here they would lower the transition, or remove it. The 4f moments of Pr, which would break the pairs and could remove any transition, are left out.", "The remaining notes are on the crystal's structure and ground state.", "The magnetic order is undecided, since the runs disagree on how the lowest states rank."]}, "run_times": {"this_property": ["Our DFT code, r²SCAN single point (14 atoms, 4×4×4 k-mesh): 15 s on 4 vCPUs (Intel Xeon).", "Our DFT code, r²SCAN single point (14 atoms, 576 k-points): 5 s on 16 vCPUs (AMD EPYC).", "Our DFT code, r²SCAN relaxation (14 atoms, 245 k-points, 4 steps): 11 s on 16 vCPUs (Intel Xeon).", "Our DFT code, r²SCAN DFPT electron–phonon coupling with its ground state, Boltzmann resistivity and Eliashberg equations, 2 runs (14 atoms, 6×6×6 k-mesh, 2×2×2 q-mesh): 42 min (14×14×14 fine k- and q-mesh) and 42 min (20×20×20 fine k- and q-mesh) on 60 vCPUs (Intel Xeon).", "Together these used 84 vCPU-hours."]}}